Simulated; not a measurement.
{"formula": "Be2Sn2As3P", "space_group": "C2", "property": "point defect", "of": {"defect": "P vacancy"}, "method": {"name": "r²SCAN supercell at one k-point, searched from several starting structures in PBEsol, corrected for its size, and set against HSE06's band edges", "program": "VASP 6.6.1, with our DFT code for the band edges and the permittivity, and pydefect 0.10.1 for the correction", "known_error": "Seven anion vacancies' levels were 0.6 eV from measured ones on average; formation energies were 0.5 eV off for Schottky and Frenkel pairs, nearly all in halides, and a like calculation of neutral oxygen vacancies was 0.8 eV off."}, "notes": ["Charges from +3 to −1 were calculated, in a supercell of 48 atoms whose images lie 10.4 Å apart. There, at one mean-value k-point, away from Γ, VASP relaxed twelve defect structures with PBEsol, and then, with r²SCAN, the best at each charge that the defect held. A relaxation stops, often at its first step in the second functional, once it is predicted to gain under 4 meV more in the first or 8 meV in the second, and that gain is counted. One that runs out of steps may have up to 50 meV left. The size correction (after Kumagai and Oba) uses a static permittivity of 12.8 to 13.1 by axis."], "values": {"host_band_gap_eV": 1.36, "stable_charges": [1, 0, -1], "transition_levels": [{"charges": "+1/0", "above_valence_band_eV": 0.44, "below_conduction_band_eV": 0.92}, {"charges": "0/-1", "above_valence_band_eV": 0.82, "below_conduction_band_eV": 0.55}], "formation_energy_with_fermi_level_at_valence_band_top_eV": {"+1": 1.15, "0": 1.59, "-1": 2.41}, "formation_energy_with_fermi_level_in_mid_gap_eV": 1.59, "growth_for_these_energies": {"favours_the_defect": "most", "chemical_potentials_from_elements_at_0_K_eV": {"P": -0.49}, "in_equilibrium_with": ["solid BeP₂ from the Materials Project", "solid Be₃P₂ (structure by analogy)"]}, "opposite_growth": {"chemical_potentials_from_elements_at_0_K_eV": {"P": -0.25}, "in_equilibrium_with": ["elemental Sn", "solid BeP₂ from the Materials Project", "solid BeSnAs₂ from the Materials Project", "solid SnAs (structure by analogy)"], "adds_to_formation_energy_eV": 0.23}, "unpaired_electrons": {"+1": 0, "0": 1, "-1": 0}, "capture_of_a_carrier": {"charge_before": -1, "captures": "hole", "zero_phonon_line_eV": 0.82, "relaxation_energy_eV": 0.18, "mean_phonon_energy_meV": 23, "huang_rhys_factor": 7.7, "classical_barrier_to_nonradiative_capture_eV": 0.58, "emission_peak_if_radiative_eV": 0.64, "emission_width_at_300_K_eV": 0.23}}, "structure": {"cell": {"a": 12.473, "b": 5.562, "c": 5.561, "beta": 116.28}, "sites": [["Be", "4c", 0.1214, 0, 0.3804], ["Sn", "4c", 0.1241, 0.4876, 0.87], ["As", "2a", 0, 0.7955, 0], ["As", "4c", 0.2499, 0.7439, 0.6952], ["P", "2b", 0, 0.1954, 0.5]], "relaxed_in": "r²SCAN", "starting_structure": "a calculated one from the Open Quantum Materials Database"}, "ground_state": {"method": "r²SCAN", "program": "our DFT code", "energy_above_hull_meV_per_atom": 3, "magnetic_order": "none"}, "notes_on_the_results": {"notes": ["Aligned by the mean electrostatic potential, HSE06's valence-band top lies 0.21 eV below r²SCAN's, and its conduction-band bottom 0.16 eV above r²SCAN's, whose gap is 0.99 eV with the supercell's settings. These values leave out spin–orbit coupling, which narrows the ground state's gap by 0.09 eV. Unless it is said below, a deep level stays put while those edges move, so its depth changes by that edge's shift.", "At a charge of +1, its 2 nearest Be (at first 2.19 Å away) move about 0.5 Å outwards, and its 2 nearest Sn (at first 2.54 Å away) move about 0.25 Å inwards. At a charge of 0, with one unpaired electron and 66% of the atoms' spin on two Sn and two As, its 2 nearest Be (at first 2.19 Å away) move about 0.45 Å outwards, and its 2 nearest Sn (at first 2.54 Å away) move about 0.3 Å inwards. At a charge of −1, its 2 nearest Be (at first 2.19 Å away) move about 0.4 Å outwards, and its 2 nearest Sn (at first 2.54 Å away) move about 0.4 Å inwards.", "These energies put the crystal 3 meV per atom above its competing phases of other formulas, which is within the functional's error, so it is taken as level with them, which narrows the chemical potentials' range or fixes them.", "At a charge of −1 the defect can capture a hole from the valence-band top, which frees 0.82 eV. The atoms then move, by 3.4 amu^½ Å in mass-weighted distance, and give 0.18 eV to phonons, so the emission peaks at 0.64 eV. Of that relaxation, 0.02 eV is the correction for the cell's size, mostly for the ions' polarisation beyond it. The motion and its forces are only those within the cell. By the forces that set off that motion, the phonons' mean energy is 23 meV, and so the Huang–Rhys factor is 7.7. That makes the band 0.15 eV wide at half its height in the cold, and 0.23 eV at 300 K. The two states' parabolas cross 0.58 eV up, which is the classical barrier to capture without light. Any error in HSE06's gap passes into these energies. Stiff modes rule the phonons' mean energy, so the Huang–Rhys factor is a lower bound. In our tests in GaN, this method's emission peaks were 0.15 to 0.9 eV too low.", "The remaining notes are on the crystal's structure and ground state.", "At its size, the gap in r²SCAN is typically 20 to 40% too narrow, by our tests, and can be under half the real one."]}, "run_times": {"this_property": ["Our DFT code, r²SCAN single point (8 atoms, 48 k-points): 5 s on 4 vCPUs (AMD EPYC 9R45).", "Our DFT code, HSE06 single point with band energies (8 atoms, 5×5×5 k-mesh, bands at 3 k-points): 2.9 min on 16 vCPUs (AMD EPYC).", "Our DFT code, r²SCAN single point with band energies (8 atoms, 135 k-points, bands at 4 k-points): 10 s on 4 vCPUs (Intel Xeon 6975P-C).", "Our DFT code, r²SCAN DFPT Γ-point phonons, permittivity and Born charges with their ground state (8 atoms, 128 k-points, 432-point k-mesh for the density and further k-points of its own for the field's response): 55 s on 16 vCPUs (AMD EPYC).", "pydefect, finite-size charge corrections, 12 runs: 2 to 3 s each on 4 vCPUs, summing to 25 s.", "Its runs, timed or not, include those on the perfect crystal, and any on an element, but not those behind its hull of competing phases."]}}